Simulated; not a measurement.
{"formula": "B4C", "space_group": "R-3m", "property": "the electronic and static permittivities, Born charges and optical vibrations at Γ", "method": {"name": "the dielectric response, starting from the crystal as relaxed in HSEsol", "program": "our DFT code", "run_in": "HSEsol", "as_run": ["Our DFT code calculated the response to a field and the vibrations at Γ by perturbation theory in HSEsol, for the relaxed crystal. The force constants come from a coarser k-mesh than usual, and are corrected by the change that r²SCAN shows between the two."], "by_quantity": ["birefringence: HSEsol, of the electrons alone, at long wavelengths; in size", "refractive index: HSEsol, of the electrons alone, at long wavelengths"], "in_general": "Perturbation theory gives the electronic permittivity and, except in most magnets, the Born charges. Where it can't take the ground state's functional, another stands in. Harmonic vibrations give the ions' part. Against measurements, r²SCAN's electronic permittivity was typically 5% off (HSE06's 2%), at worst 31% high or 66% low, and the top frequency 3%. Across 120 crystals, r²SCAN's static permittivity was typically 4% off below 20, and 21% above. Our DFT code gives the electrons' response and force constants. A repeat uses VASP. Our own scripts take slopes where runs give only forces or Berry phases, impose symmetry and sum rules, find the modes, and apply Gonze and Lee's formulas.", "caveats": ["This is the ideal B₁₂(CCC) structure that was first published. Real boron carbide has mostly B₁₁C icosahedra and C–B–C chains, and a model of that is calculated apart."]}, "notes": ["Our DFT code calculated the response to a field and the vibrations at Γ by perturbation theory in HSEsol, for the relaxed crystal. The force constants come from a coarser k-mesh than usual, and are corrected by the change that r²SCAN shows between the two."], "structure": {"cell": {"a": 5.599, "c": 12.01}, "sites": [["B", "18h", 0.1079, 0.8921, 0.3862], ["B", "18h", 0.1657, 0.8343, 0.1404], ["C", "3a", 0, 0, 0], ["C", "6c", 0, 0, 0.11]], "relaxed_in": "HSEsol", "starting_structure": "a calculated one from the Materials Project"}, "values": {"electronic_permittivity": 7.26, "static_permittivity": 8.2, "refractive_index": 2.695, "birefringence": 0.25, "lowest_optical_vibration_at_Γ_in_cm⁻¹": 437, "highest_vibration_at_Γ_without_the_longitudinal_shift_in_cm⁻¹": 1746, "highest_vibration_at_Γ_with_the_longitudinal_shift_in_cm⁻¹": 1811}, "notes_on_the_results": {"notes": ["Electronic permittivity ε∞, with the ions held: 6.81 in the plane of a and b and 8.17 along c, with a mean of 7.26. Well below the gap and above the vibrations, the mean gives a refractive index of 2.695, and the birefringence is 0.250, with the higher index for a field along c.", "Born charges in e, as means over directions: B1 −0.08 (principal values −0.28, −0.20 and +0.24), B2 +0.29 (principal values −0.32, −0.08 and +1.28), C1 +3.01 (principal values +1.34, +1.34 and +6.35), C2 −2.14 (principal values −2.83, −1.79 and −1.79).", "Static permittivity, with the ions free and the cell held: 7.41 in the plane of a and b and 9.68 along c, with a mean of 8.17. Of the 0.90 that the ions add to the mean, 0.21 comes from the vibration at 883 cm⁻¹ (kinetic energy 96% B), 0.20 from that at 1746 cm⁻¹ (98% C) and 0.18 from that at 1036 cm⁻¹ (85% B and 15% C). The polar vibrations' mean frequency, weighted by what each adds and taken over inverse squares, is 803 cm⁻¹.", "Optical vibrations at Γ, without the longitudinal shift, run from 437 to 1746 cm⁻¹, and number 42. The lowest one's kinetic energy is 71% C and 29% B, and the highest one's 98% C. With the field that a long polar wave brings, the highest frequency in any direction is 1811 cm⁻¹."]}, "run_times": {"this_calculation": ["Our DFT code, HSEsol DFPT Γ-point phonons with their ground state (15 atoms, 98 k-points): 25 min on 16 vCPUs (Intel Xeon).", "Our DFT code, r²SCAN DFPT Γ-point phonons with their ground state, 2 runs (15 atoms): 40 s (98 k-points) and 52 s (175 k-points) on 16 vCPUs (Intel Xeon).", "Our DFT code, HSEsol single point (15 atoms, 50 k-points): 33 s on 16 vCPUs (Intel Xeon).", "Our DFT code, HSEsol DFPT permittivity and Born charges with their ground state (15 atoms, 50 k-points, 144-point k-mesh for the field's response in a reduced basis, 3×3×3 k-mesh for the exact exchange in that response): 24 min on 16 vCPUs (Intel Xeon).", "Together these used 14 vCPU-hours."]}}